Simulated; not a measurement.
{"formula": "YSc5N6", "space_group": "C2/m", "property": "elastic stiffness", "method": {"name": "r²SCAN, from the stresses under strains of about 1% with the atoms relaxed, at 0 K", "program": "dft", "known_error": "In our tests of r²SCAN on semiconductors and insulators without moments, the bulk modulus was typically 6% from the measured one (167 crystals), and the shear modulus 4%, mostly too high (57)."}, "notes": ["The constants are the independent ones, in Voigt's notation, with x along a and y in the plane of a and b.", "The first three moduli are a polycrystal's, as Hill's means of Reuss's and Voigt's bounds, and they give the sound speeds and the Debye temperature. The hydrostatic bulk modulus is a single crystal's, in the limit of zero pressure. The minimum conductivity is Cahill's estimate of what vibrations alone would carry in the same solid fully disordered, at high temperature, and isn't the crystal's.", "An elastically stable crystal can still have unstable vibrations."], "caution": "The crystal's structure or ground state is in some doubt; see the notes after the results.", "values": {"bulk_modulus_GPa": 203, "shear_modulus_GPa": 156, "young_modulus_GPa": 373, "poisson_ratio": 0.19, "elastically_stable": true, "elastic_constants_GPa": {"C11": 417, "C12": 100, "C13": 91.4, "C22": 415, "C23": 91.8, "C33": 426, "C44": 151, "C55": 152, "C66": 156, "C15": 9.6, "C25": -11.8, "C35": -0.4, "C46": -10.8}, "density_g_per_cm3": 4.61, "hydrostatic_bulk_modulus_GPa": 203, "bulk_modulus_bounds_GPa": [203, 203], "shear_modulus_bounds_GPa": [156, 157], "universal_anisotropy_index": 0.03, "bulk_over_shear_modulus": 1.3, "young_moduli_along_x_y_z_GPa": [380, 377, 393], "linear_compressibilities_along_x_y_z_per_TPa": [1.64, 1.65, 1.64], "longitudinal_sound_speed_km_per_s": 9.44, "transverse_sound_speed_km_per_s": 5.82, "mean_sound_speed_km_per_s": 6.42, "debye_temperature_K": 837, "minimum_lattice_thermal_conductivity_W_per_m_K": 2.2}, "structure": {"cell": {"a": 5.6, "b": 9.701, "c": 5.595, "beta": 109.46}, "sites": [["Y", "2a", 0, 0, 0], ["Sc", "2d", 0, 0.5, 0.5], ["Sc", "4g", 0, 0.3337, 0], ["Sc", "4h", 0, 0.1689, 0.5], ["N", "4i", 0.2582, 0, 0.7446], ["N", "8j", 0.2434, 0.3284, 0.7453]], "relaxed_in": "r²SCAN", "starting_structure": "a calculated one from the Alexandria database"}, "ground_state": {"method": "r²SCAN", "program": "dft", "energy_above_hull_meV_per_atom": 39, "magnetic_order": "none"}, "notes_on_the_results": {"notes": ["The remaining notes are on the crystal's structure and ground state.", "In r²SCAN, a gap as narrow as this crystal's is often half the real one, or less."]}, "run_times": {"this_property": ["r²SCAN relaxation in a fixed cell for the elastic constants, 7 runs (12 atoms, 12×12×12 k-mesh): from 49 s (4 steps) to 4.0 min (5 steps) on 16 vCPUs, summing to 12 min.", "r²SCAN relaxation in a fixed cell for the elastic constants (12 atoms, 12×12×12 k-mesh, 4 steps): 47 s on one H100 GPU.", "Together these used 3.1 vCPU-hours and 47 s of an H100."]}}